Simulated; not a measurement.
{"formula": "Sc3MnCo8", "space_group": "R3m", "property": "magnetocrystalline anisotropy and orbital moments", "method": {"name": "r²SCAN with spin–orbit coupling, in the projected form, by second variation, summed by tetrahedra, without the spins' canting", "program": "dft", "known_error": "On 20 ferromagnetic metals in our tests, given their measured structures and orders, it had the measured easy direction for 16 and the anisotropy constant within a factor of two for 10, but another order can reverse its sign. r²SCAN has no unique form for spins that can tilt. On 60 random magnets with small cells, in the DFT code but with smearing, older PAW data and coarser k-meshes, the spin–orbit part in its multicollinear form, which we trust less, differed from the projected form's by a median of 21%, and had the other sign for 6."}, "notes": ["The anisotropy field is 2K/M, the magnetic hardness is √(K/μ₀M²), and the bound on the energy product is for a coercivity as large as that field.", "The anisotropy is for 0 K, and includes the dipolar energy. We haven't tested the orbital moments against measurements.", "An element's sites are numbered as they come in the structure.", "The remaining notes are on the crystal's structure and ground state.", "r²SCAN puts the magnetic metals Cr, Fe and Co too low in energy beside many of their compounds, so one that has been made can seem unstable, most of all where that element is among its competing phases.", "r²SCAN can give a metal moments that are too large, or that the real one lacks, and can choose the wrong order."], "structure": {"cell": {"a": 4.836, "c": 23.727}, "sites": [["Sc", "3a", 0, 0, 0], ["Sc", "3a", 0, 0, 0.1282], ["Sc", "3a", 0, 0, 0.5071], ["Mn", "3a", 0, 0, 0.6284], ["Co", "3a", 0, 0, 0.3146], ["Co", "3a", 0, 0, 0.8158], ["Co", "9b", 0.1657, 0.8343, 0.9001], ["Co", "9b", 0.1679, 0.8321, 0.3977]], "relaxed_in": "r²SCAN", "starting_structure": "a calculated one from the Alexandria database"}, "values": {"anisotropy_constant_MJ_per_m3": 0.14, "anisotropy_energy_meV_per_magnetic_atom": 0.015, "easy_axis": "c", "direction_is_clear_of_the_k_point_error": true, "anisotropy_field_T": 0.33, "magnetic_hardness_parameter": 0.39, "bound_on_the_energy_product_kJ_per_m3": 191, "spin_magnetisation_T": 1.06, "orbital_moments_μB": {"spins along c": {"Sc1": -0.013, "Sc2": -0.017, "Sc3": -0.015, "Mn": 0.016, "Co1": 0.089, "Co2": 0.089, "Co3": 0.084, "Co4": 0.083}, "spins along a": {"Sc1": -0.013, "Sc2": -0.015, "Sc3": -0.014, "Mn": 0.015, "Co1": 0.081, "Co2": 0.083, "Co3": 0.082, "Co4": 0.086}}}, "ground_state": {"method": "r²SCAN", "program": "dft", "energy_above_hull_meV_per_atom": 3, "magnetic_order": "ferromagnetic"}, "notes_on_the_results": {"notes": ["Spin–orbit coupling is added to the collinear state by second variation. In r²SCAN the spin moments within atomic spheres are Sc1 −0.37, Sc2 −0.44, Sc3 −0.38, Mn 3.86, Co1 1.83, Co2 1.63, Co3 1.71, Co4 1.74 μB. The magnetic atoms are taken to be those of Mn, Co1, Co2, Co3 and Co4.", "The easy axis is c. Spins at right angles to it, along a, cost 0.0154 meV per magnetic atom more, so K = 0.139 MJ/m³, to within about 0.020 from the k-points and how they are summed.", "In meV per magnetic atom, the energy along a less that along c is made of +0.0191 from spin–orbit coupling in second variation with smearing, +0.0012 from removing the smearing and −0.0048 from the dipolar fields between the atoms (without a sample's shape). Half the change in each element's spin–orbit energy is Sc +0.0009, Mn +0.0022, Co +0.0157. That splits what two elements cause together equally between them, and would add up to the first part if second order were exact.", "Orbital moments are means over a site's atoms, projected on orthogonalised (Löwdin) atomic orbitals, in second variation, and positive where parallel to the atom's spin.", "The dipolar part is summed over the spin density of the run without spin–orbit coupling. It leaves out each atom's field on itself, taking an atom to be all the points that lie nearest to it. With touching spheres as the atoms, it would be −0.0047 meV per magnetic atom, in place of −0.0048.", "In its projected form, r²SCAN sees the spin density only along the direction that is being tested, so a tilt of the spins away from that direction has no exchange field. Symmetry lets the spins cant when they lie along some of these directions. The projected form leaves out the energy of that canting, which can exceed the whole anisotropy, and reverse its sign.", "The finest k-mesh has 6,912 points. The directions' energies are summed on it by tetrahedra, which have no smearing but converge more slowly with the k-mesh. The density, the spin and orbital moments and the elements' shares have a Gaussian smearing of 0.1 eV. The PAW data and the cutoff, of 561 eV, are the defaults of the DFT code."]}, "run_times": {"this_property": ["r²SCAN single point (12 atoms, 256 k-points, spin-polarised): 52 s on 4 vCPUs (Intel Xeon).", "NumPy and SciPy, dipolar sum over the spin density: 7 s on 4 vCPUs (Intel Xeon).", "r²SCAN single point with force-theorem magnetic anisotropy, continued from the converged state, 2 runs (12 atoms, 256 k-points, spin-polarised): 8.5 min (2,048-point k-mesh for the non-self-consistent bands) and 20 min (6,912-point k-mesh for the non-self-consistent bands) on 4 vCPUs (Intel Xeon).", "Together these used 2.0 vCPU-hours."]}}